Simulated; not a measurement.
{"film": "amorphous In–Ga oxide (In:Ga = 2:1)", "defect": "one added H", "method": "Plane-wave PAW DFT in VASP 6.6.1, with the potentials In_d, Ga_d_GW, Zn, O and H, at 450 eV, in a periodic amorphous cell of about 72 metal atoms, made self-consistent at the one k-point (¼, ¼, ¼). Each run begins with a rough one in PBEsol, which in a charged cell gives a BRMIX warning, as it starts from neutral atoms. Every run is a single point at a structure that r²SCAN relaxed in our DFT code, in a cell that a learned potential had quenched. A defect's structure is a minimum from a search about one site. It needn't be the lowest there, nor its charge the stable one. The cell has one defect for about 100 O, and a uniform background cancels any charge. Its O are matched to the perfect film's by the least movement, which also names any vacant site, and a distance from the defect is from the nearest of that site and its H. r²SCAN and LAK are meta-GGAs, and HSE06 is a screened hybrid. A quadrupole coupling, as NMR sees it, is C_Q = eQV_zz/h, where V_zz is the largest principal value in size of the electric field gradient at the nucleus, with the atoms at rest and no spin. η is that tensor's asymmetry, from 0 to 1, and near 1 the sign of C_Q means little. Q is 2.85783 for ²H, −25.58 for ¹⁷O, 772 for ¹¹⁵In, 107 for ⁷¹Ga and 122 for ⁶⁷Zn, in mb (Pyykkö, Mol. Phys. 116, 1328, 2018), the last good to 8%. The cores are frozen, so their polarisation is left out. The atoms described are any H, any hydroxyl's O, the nearest metal to any H on metal and, where electrons are trapped, the nearby metal or pair of metals whose spheres gain most s electrons in r²SCAN. Beside an H, those must also match the metals that hold the electrons in our DFT code. If that leaves no O or no metal, the most changed one is added, which is that within 4 Å whose 1s level the defect moves most, up or down. In, Ga and Zn count as bonded to O within 2.65, 2.35 and 2.5 Å, and to H within 2.45, 2.2 and 2.25, and H to O within 1.3.", "film's_making": "The film is modelled by 8 cubic, periodic and stoichiometric cells of 180 atoms, with no surface and no hydrogen of their own. A learned potential cooled each from a melt, at 10 K/ps from 1,900 to 700 K, at no pressure. r²SCAN relaxed the cells to zero pressure, though a cube keeps a shear stress of about 1 GPa, and aged them: it put a vacancy (neutral, and +2) or a proton at each O, or a hydride beside each metal atom, relaxed, undid that and relaxed again, and kept any form that was over 0.04 eV lower with no O–O or metal–metal bond. A wider search can still find lower ones. A sputtered or ALD film isn't made so, and its structure may differ.", "known_errors": "Against PySCF's r²SCAN with all electrons in 11 small molecules, the gradients at In, Ga and Zn were on average 10 to 12% too small with the usual potentials, and 2 to 4% with semicore ones, which free the next s and p shells. With either they were about 4% too small at O, and 3% too large at H. In four cells of amorphous InGaZnO₄, semicore potentials raised In's by 10%, Ga's by 9% and Zn's by 4%. No value here is corrected for that. In five defects' cells with the usual potentials, a cutoff of 600 eV or four k-points moved an element's in r²SCAN by under 1% on average. No larger cell was tried, and no second code has repeated a film.", "lab_check": "Against seven measured couplings of Zn, Ga and O in crystalline oxides and hydroxides, r²SCAN's median miss was 20%, which misses our bar of 15%, LAK's 20% and HSE06's 18%. r²SCAN's were 20 to 26% too small at three Ga, 43% at the one Zn, and up to 17% too large at three O. With semicore potentials, which we tried afterwards, its median miss was 18%. We found none at In or H, or in a film.", "series": "Quadrupole couplings: added H atoms in amorphous In–Ga oxide (In:Ga = 2:1)", "cell": {"name": "cell 4, site 86", "atoms_with_no_defect": "In48 Ga24 O108", "side_Å": 13.19, "film's_density_g/cm³": 6.44}, "charge": "+1", "hydrogen_is": "a hydroxyl", "atoms_within_4_Å_of_the_defect_or_described_below,_by_their_numbers_in_this_cell,_xyz_in_Å": "H 180: 0.00 0.00 0.00; O 127: 0.87 0.35 -0.42; O 130: -1.02 -1.07 0.32; In 1: 0.75 -1.37 -1.71; Ga 57: 0.69 2.07 -1.10; Ga 65: -1.24 -1.13 2.12; O 79: -0.97 2.63 -0.50; In 45: 0.51 1.89 2.29; O 161: 0.05 -0.09 3.11; In 40: -2.23 -1.92 -1.21; O 121: -0.96 -1.01 -2.87; O 86: 1.53 2.85 0.62; O 97: 2.31 -2.42 -0.88; O 114: -3.36 0.97 0.02; O 83: 2.51 0.96 2.38; O 93: -0.12 2.14 -2.96; O 148: -0.36 -3.41 -1.36; O 81: -1.52 2.30 2.48; O 107: 1.89 -0.54 -3.19; O 113: 1.65 -2.72 2.00; In 7: 2.12 -0.97 3.06; O 95: 2.32 2.52 -1.96; In 32: -2.72 2.84 0.66", "nuclei": [{"nucleus": "²H of atom 180", "is": "a hydroxyl's H", "neighbours_(and_how_many_O_each_metal_has)": "nearest O at 1.026 and 1.51 Å; its O has Ga at 1.86 Å (5 O), In at 2.16 Å (5 O)", "C_Q_MHz": {"r²SCAN": 0.143, "LAK": 0.139, "HSE06": 0.143}, "η": {"r²SCAN": 0.12, "LAK": 0.13, "HSE06": 0.12}}, {"nucleus": "¹⁷O of atom 127", "is": "a hydroxyl's O", "neighbours_(and_how_many_O_each_metal_has)": "Ga at 1.86 Å (5 O), In at 2.16 Å (5 O); H at 1.026 Å", "from_the_defect_Å": 1.03, "in_the_perfect_film": "Ga at 1.84 Å (5 O), In at 2.10 Å (5 O), In at 2.52 Å (7 O), In at 2.57 Å (6 O)", "moved_from_there_Å": 0.58, "in_the_perfect_film_in_r²SCAN": {"C_Q_MHz": 2.98, "η": 0.65}, "C_Q_MHz": {"r²SCAN": -3.85, "LAK": -4.0, "HSE06": -3.88}, "η": {"r²SCAN": 0.87, "LAK": 0.74, "HSE06": 0.94}}, {"nucleus": "¹¹⁵In of atom 1", "is": "the most changed metal within 4 Å", "neighbours": "O at 2.04, 2.05, 2.10, 2.16 and 2.35 Å; nearest metal In at 3.07 Å", "from_the_defect_Å": 2.32, "in_the_perfect_film": "O at 2.09, 2.10, 2.12, 2.18 and 2.22 Å; nearest metal In at 3.07 Å", "moved_from_there_Å": 0.59, "in_the_perfect_film_in_r²SCAN": {"C_Q_MHz": 133, "η": 0.07}, "C_Q_MHz": {"r²SCAN": -249, "LAK": -248, "HSE06": -262}, "η": {"r²SCAN": 0.8, "LAK": 0.81, "HSE06": 0.81}}], "other_atoms_within_4_Å": {"columns": "the atom (and its neighbours), its distance from the defect in Å, C_Q in MHz in the perfect film in r²SCAN, the same here in r²SCAN, LAK and HSE06, and η here in r²SCAN", "rows": ["O 130 (InGa, was In2Ga) 1.51 -6.05 -5.88 -5.53 -6.12 0.71", "Ga 57 (5 O) 2.45 23.0 -17.4 -17.8 -18.3 0.85", "Ga 65 (4 O) 2.70 -17.8 -19.3 -19.3 -20.2 0.46", "O 79 (In2Ga) 2.84 5.58 5.69 5.30 5.97 0.70", "In 45 (5 O, was 6 O) 3.01 188 -200 -199 -212 0.61", "O 161 (In3Ga) 3.12 -2.27 2.30 -2.26 2.33 0.95", "In 40 (6 O) 3.18 205 213 210 224 0.75", "O 121 (In4) 3.19 -3.04 -2.83 -2.64 -3.06 0.78", "O 86 (In2Ga2) 3.30 -2.44 -2.07 -1.98 -2.17 0.95", "O 97 (In2Ga) 3.45 6.08 6.02 5.54 6.28 0.73", "O 114 (In3) 3.50 5.42 5.53 5.10 5.76 0.38", "O 83 (In3Ga) 3.59 -2.35 -2.22 -1.99 -2.41 0.50", "O 93 (In3Ga) 3.65 2.81 3.11 2.92 3.20 0.72", "O 148 (In3Ga, was In2Ga) 3.69 4.71 4.20 3.78 4.50 0.52", "O 81 (In4) 3.71 -2.54 -3.07 -2.89 -3.21 0.64", "O 107 (In3) 3.74 5.46 4.87 4.50 5.13 0.15", "O 113 (In3) 3.76 2.62 2.64 2.43 2.77 0.34", "In 7 (5 O) 3.84 278 267 264 280 0.37", "O 95 (In2Ga2) 3.94 4.07 4.54 4.38 4.63 0.84", "In 32 (5 O) 3.99 -268 -272 -269 -289 0.59"]}, "run_times": ["r²SCAN ground state, with core levels and field gradients, in VASP, 2 runs (180 to 181 atoms): 1,036 to 1,107 s each on 16 vCPUs (AMD EPYC).", "LAK ground state, with core levels and field gradients, in VASP (181 atoms): 679 s on 16 vCPUs (AMD EPYC).", "HSE06 ground state, with core levels and field gradients, in VASP (181 atoms): 4,617 s on 16 vCPUs (AMD EPYC)."]}